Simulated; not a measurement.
{"formula": "MoO2", "space_group": "P4_2/mnm", "property": "a calculation that gave no result", "of": {"calculation": "magnetocrystalline anisotropy", "settings": {"functional": "r2SCAN", "self-consistent": false}}, "method": {"name": "magnetocrystalline anisotropy, for the crystal as relaxed in r²SCAN+U (U = 2.7 eV on Mo)", "program": "dft"}, "notes": ["The remaining notes are on the crystal's structure and ground state.", "r²SCAN+U can choose the wrong magnetic order, or give one to a crystal that really has none."], "caution": "The crystal's structure or ground state is in some doubt; see the notes after the results.", "structure": {"cell": {"a": 4.654, "c": 3.202}, "sites": [["Mo", "2a", 0, 0, 0], ["O", "4f", 0.3034, 0.3034, 0]], "relaxed_in": "r²SCAN+U (U = 2.7 eV on Mo)", "starting_structure": "a calculated one from the Materials Project"}, "ground_state": {"method": "r²SCAN+U", "program": "dft", "energy_above_hull_meV_per_atom": 0, "magnetic_order": "ferromagnetic"}, "notes_on_the_results": {"notes": ["The anisotropy is not settled, since the spins' response to spin–orbit coupling could not be solved.", "The remaining notes are on the crystal's structure and ground state.", "One compound that might be among its lowest competing phases, Mo₄O₁₁ (from the Materials Project, space group Pna2_1, with 60 atoms in its primitive cell), went uncalculated, so the energy above the hull may be too low.", "Learned potentials relaxed some other structures of this formula and put them higher, and DFT didn't calculate them, so one may still be lower.", "The crystal comes out as a metal with its U, which suits insulators: a U favours moments, and an order of charges or orbitals that would open a gap can be missed.", "A U works against bonds between atoms of Mo or W, and favours moments in their place: in our tests with r²SCAN, it removed the pairs of MoO₂'s measured structure, and took the real La₂Mo₂O₇ from 9 to 67 meV per atom above the hull. Here such atoms have moments and lie near enough to bond, so those moments, the structure and any gap may be false, and the crystal may seem more stable than it is."]}, "run_times": {"this_calculation": ["r²SCAN single point with force-theorem magnetic anisotropy, stopped by an error (6 atoms, 512 k-points, spin-polarised): 5 s on 16 vCPUs (AMD EPYC)."]}}